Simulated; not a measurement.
{"formula": "ScV5Ru6", "space_group": "Cmmm", "property": "orbital make-up of the electronic states", "method": {"name": "r²SCAN, with Löwdin's projections of the states", "program": "our DFT code", "known_error": "In our tests on 61 crystals, our DFT code and VASP agreed within 0.05 eV on a centre and 1 point on a share nine times in ten, but another choice of orbitals often changes a share by 10 to 60% of itself, and typically moves a centre by 0.1 eV, or by 0.3 for an early metal's d and 0.7 for a metal's p."}, "notes": ["Our DFT code projects the states on free atoms' orbitals, made orthogonal by Löwdin's method, and our own script averages over energy, so counts and shares are approximate.", "A shell's centre is the mean energy of the middle 80% of its filled states, over all its element's atoms, and its marks are the means around their 10% and 90% points. Its count includes its share of the bonds, so a formally empty shell has one too.", "Energies are from the Fermi level, and states are counted down to −12 eV, or −17 for Sc 3d and V 3d. A shell may have gaps between its marks, so its centre is a mean and needn't be a level. Weight in a distant band can pull a mark far out, and the centre too.", "Densities of states are of both spins, and are converged to about 5%, except beside narrow peaks and in dips. Those at the Fermi level are averaged over about 0.1 eV, so beside a steep edge they take in its tail.", "The rest of the states lies in shells that aren't named, such as most elements' outer s, or in no orbital, as between the atoms. Most metals' empty p shells aren't projected on, so their neighbours' counts and shares take in part of that weight.", "The d shell of Sc is wide enough to take in part of the neighbours' states, so its weight in the filled states and at the Fermi level can be too high.", "The remaining notes are on the crystal's structure and ground state.", "r²SCAN can give a metal moments that are too large, or that the real one lacks, and can choose the wrong order."], "structure": {"cell": {"a": 4.242, "b": 12.761, "c": 6.16}, "sites": [["Sc", "2a", 0, 0, 0], ["V", "2d", 0, 0, 0.5], ["V", "4i", 0, 0.3263, 0], ["V", "4j", 0, 0.3333, 0.5], ["Ru", "4l", 0, 0.5, 0.2642], ["Ru", "8n", 0, 0.1688, 0.2652]], "relaxed_in": "r²SCAN", "starting_structure": "a calculated one from the Alexandria database"}, "values": {"filled_shells": {"Sc 3d": {"electrons_per_atom": 1.9, "centre_eV": -2.84, "lower_mark_eV": -4.9, "upper_mark_eV": -0.9}, "V 3d": {"electrons_per_atom": 3.7, "centre_eV": -2.71, "lower_mark_eV": -4.8, "upper_mark_eV": -0.4}, "Ru 4d": {"electrons_per_atom": 7.3, "centre_eV": -3.34, "lower_mark_eV": -5.0, "upper_mark_eV": -1.6}}, "states_at_the_fermi_level_per_eV_per_atom": 0.63, "mean_states_per_eV_per_atom_in_ranges_from_the_fermi_level": {"−1.5 to 0 eV": 0.56, "−0.3 to 0 eV": 0.7, "0 to 0.3 eV": 0.93, "0 to 1.5 eV": 1.71}, "shares_at_the_fermi_level_percent": {"V 3d": 62, "Ru 4d": 28, "Sc 3d": 2, "the rest": 7}, "states_at_the_fermi_level_per_eV_per_atom_of_its_element": {"Sc 3d": 0.16, "V 3d": 0.94, "Ru 4d": 0.36}}, "ground_state": {"method": "r²SCAN", "program": "our DFT code", "energy_above_hull_meV_per_atom": 29, "magnetic_order": "ferromagnetic"}, "notes_on_the_results": {"notes": ["Within 1.5 eV of the Fermi level the density of states, per eV and atom and averaged over about 0.1 eV, is highest (2.21) at +0.90 eV. Within 1.5 eV of the Fermi level it is lowest (0.33) at −0.70 eV."]}, "run_times": {"this_property": ["Our DFT code, r²SCAN single point with density of states (12 atoms, 486 k-points, 2,816-point k-mesh for the density of states, spin-polarised): 2.0 min on 16 vCPUs (AMD EPYC)."]}}